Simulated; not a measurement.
{"series": "A film of tetragonal (P4mm) BaTiO₃ (001), 17 cation planes thick, at −2% strain, between Pt(001) electrodes", "what_changes": "the film's endings", "about": "These values are gathered from the members' own records, and the series may have further members that aren't given here. A pair of members is compared in the methods that have both. The methods disagree on it if two put it in opposite orders, each by more than any stated margin, and it's otherwise too close to tell if one is within that margin. Signs are counted likewise. A percentage is null where the mean size is within the margin. Agreement between methods doesn't show that they're right.", "quantities": [{"quantity": "the electron barrier at the top electrode, with the polarisation pointing towards it, with HSE06's band edges, in eV", "methods_and_checks": ["Each is a shorted, periodic stack at 0 K, relaxed in r²SCAN+rVV10 in VASP from one domain, with interfaces that the learned potential PET-MAD proposed. The other methods are single points on that structure. The electrodes are strained onto the film, by amounts and in cells that can differ between members. An alloy is one ordered arrangement. A stack with an electrode of pure Fe, Co or Ni has collinear spin, and any other has no spin, even if it's magnetic. A barrier is the distance from the Fermi level to the film's band edge, extrapolated to its outermost cations along the straight line of the electrostatic potential at its middle's atoms, whose slope is the field. In a polar (001) fluorite that line is fitted with a tail from each face, which falls to 31% a plane, so its field is the one that the middle would have without the faces' distortions. The values with HSE06's edges are r²SCAN+rVV10's, moved by HSE06's shift of the edge in the film's bulk, so for one bulk their changes are r²SCAN+rVV10's own. These ideal interfaces miss our marks against measured ones, which are rough, oxidised and full of defects. Our 52 barriers with HSE06's edges are a mean of 0.6 eV (28%) off, counting three that we couldn't calculate as wholly wrong, and their changes between electrodes 0.47 eV (94%), with 71% of signs right. In GaN the Fermi level always came out too near the valence band, by up to 1.2 eV. In our own tests, HSE06 in the whole stack differed from its edges alone by a mean of 0.15 eV, and by up to 0.7 (25%). An electrode twice as thick moved two stacks' barriers by up to 0.07 eV (3%), and Quantum ESPRESSO matched VASP's PBEsol barriers to a mean of 0.01 eV (under 1%). Faces of nearly the same energy can have very different barriers, and the search can miss a lower one. Between HfO₂, Hf₀.₅Zr₀.₅O₂ and ZrO₂ on one electrode, beyond the usual shift between those films, 30% of the barriers differed by over 0.25 eV (14% of their mean), and the worst by 2.5 eV, which can reverse the change on switching. So such a difference may come from the face that was found, and not from the film or electrode."]}, {"quantity": "the electron barrier at the top electrode, with the polarisation pointing towards it, in eV", "methods_and_checks": ["Each is a shorted, periodic stack at 0 K, relaxed in r²SCAN+rVV10 in VASP from one domain, with interfaces that the learned potential PET-MAD proposed. The other methods are single points on that structure. The electrodes are strained onto the film, by amounts and in cells that can differ between members. An alloy is one ordered arrangement. A stack with an electrode of pure Fe, Co or Ni has collinear spin, and any other has no spin, even if it's magnetic. A barrier is the distance from the Fermi level to the film's band edge, extrapolated to its outermost cations along the straight line of the electrostatic potential at its middle's atoms, whose slope is the field. In a polar (001) fluorite that line is fitted with a tail from each face, which falls to 31% a plane, so its field is the one that the middle would have without the faces' distortions. These ideal interfaces miss our marks against measured ones, which are rough, oxidised and full of defects. Our 52 barriers with HSE06's edges are a mean of 0.6 eV (28%) off, counting three that we couldn't calculate as wholly wrong, and their changes between electrodes 0.47 eV (94%), with 71% of signs right. In GaN the Fermi level always came out too near the valence band, by up to 1.2 eV. In our own tests, HSE06 in the whole stack differed from its edges alone by a mean of 0.15 eV, and by up to 0.7 (25%). An electrode twice as thick moved two stacks' barriers by up to 0.07 eV (3%), and Quantum ESPRESSO matched VASP's PBEsol barriers to a mean of 0.01 eV (under 1%). Faces of nearly the same energy can have very different barriers, and the search can miss a lower one. Between HfO₂, Hf₀.₅Zr₀.₅O₂ and ZrO₂ on one electrode, beyond the usual shift between those films, 30% of the barriers differed by over 0.25 eV (14% of their mean), and the worst by 2.5 eV, which can reverse the change on switching. So such a difference may come from the face that was found, and not from the film or electrode."]}, {"quantity": "the electron barrier at the top electrode, with the polarisation pointing away from it, with HSE06's band edges, in eV", "methods_and_checks": ["Each is a shorted, periodic stack at 0 K, relaxed in r²SCAN+rVV10 in VASP from one domain, with interfaces that the learned potential PET-MAD proposed. The other methods are single points on that structure. The electrodes are strained onto the film, by amounts and in cells that can differ between members. An alloy is one ordered arrangement. A stack with an electrode of pure Fe, Co or Ni has collinear spin, and any other has no spin, even if it's magnetic. A barrier is the distance from the Fermi level to the film's band edge, extrapolated to its outermost cations along the straight line of the electrostatic potential at its middle's atoms, whose slope is the field. In a polar (001) fluorite that line is fitted with a tail from each face, which falls to 31% a plane, so its field is the one that the middle would have without the faces' distortions. The values with HSE06's edges are r²SCAN+rVV10's, moved by HSE06's shift of the edge in the film's bulk, so for one bulk their changes are r²SCAN+rVV10's own. These ideal interfaces miss our marks against measured ones, which are rough, oxidised and full of defects. Our 52 barriers with HSE06's edges are a mean of 0.6 eV (28%) off, counting three that we couldn't calculate as wholly wrong, and their changes between electrodes 0.47 eV (94%), with 71% of signs right. In GaN the Fermi level always came out too near the valence band, by up to 1.2 eV. In our own tests, HSE06 in the whole stack differed from its edges alone by a mean of 0.15 eV, and by up to 0.7 (25%). An electrode twice as thick moved two stacks' barriers by up to 0.07 eV (3%), and Quantum ESPRESSO matched VASP's PBEsol barriers to a mean of 0.01 eV (under 1%). Faces of nearly the same energy can have very different barriers, and the search can miss a lower one. Between HfO₂, Hf₀.₅Zr₀.₅O₂ and ZrO₂ on one electrode, beyond the usual shift between those films, 30% of the barriers differed by over 0.25 eV (14% of their mean), and the worst by 2.5 eV, which can reverse the change on switching. So such a difference may come from the face that was found, and not from the film or electrode."], "members": [{"member": "ending in BaO", "note": "It has doubts on a band edge that may pin a lower method.", "HSE06's edges on r²SCAN+rVV10's line-up": 0.83}, {"member": "ending in TiO₂", "note": "It has doubts on the k-mesh. ", "HSE06's edges on r²SCAN+rVV10's line-up": 0.93}]}, {"quantity": "the electron barrier at the top electrode, with the polarisation pointing away from it, in eV", "methods_and_checks": ["Each is a shorted, periodic stack at 0 K, relaxed in r²SCAN+rVV10 in VASP from one domain, with interfaces that the learned potential PET-MAD proposed. The other methods are single points on that structure. The electrodes are strained onto the film, by amounts and in cells that can differ between members. An alloy is one ordered arrangement. A stack with an electrode of pure Fe, Co or Ni has collinear spin, and any other has no spin, even if it's magnetic. A barrier is the distance from the Fermi level to the film's band edge, extrapolated to its outermost cations along the straight line of the electrostatic potential at its middle's atoms, whose slope is the field. In a polar (001) fluorite that line is fitted with a tail from each face, which falls to 31% a plane, so its field is the one that the middle would have without the faces' distortions. These ideal interfaces miss our marks against measured ones, which are rough, oxidised and full of defects. Our 52 barriers with HSE06's edges are a mean of 0.6 eV (28%) off, counting three that we couldn't calculate as wholly wrong, and their changes between electrodes 0.47 eV (94%), with 71% of signs right. In GaN the Fermi level always came out too near the valence band, by up to 1.2 eV. In our own tests, HSE06 in the whole stack differed from its edges alone by a mean of 0.15 eV, and by up to 0.7 (25%). An electrode twice as thick moved two stacks' barriers by up to 0.07 eV (3%), and Quantum ESPRESSO matched VASP's PBEsol barriers to a mean of 0.01 eV (under 1%). Faces of nearly the same energy can have very different barriers, and the search can miss a lower one. Between HfO₂, Hf₀.₅Zr₀.₅O₂ and ZrO₂ on one electrode, beyond the usual shift between those films, 30% of the barriers differed by over 0.25 eV (14% of their mean), and the worst by 2.5 eV, which can reverse the change on switching. So such a difference may come from the face that was found, and not from the film or electrode."], "members": [{"member": "ending in BaO", "note": "It has doubts on a band edge that may pin a lower method.", "r²SCAN+rVV10": 0.43, "PBEsol": 0.29, "LDA": 0.24, "RPBE": 0.33, "TASK": 0.58}, {"member": "ending in TiO₂", "note": "It has doubts on the k-mesh. ", "r²SCAN+rVV10": 0.53, "PBEsol": 0.39, "LDA": 0.37, "RPBE": 0.43, "TASK": 0.68}], "agreement": {"margin": 0.05, "all methods": {"on_each_member's_sign": {"agree": 2, "disagree": 0}, "on_each_pair's_order": {"agree": 1, "disagree": 0}}, "PBEsol against r²SCAN+rVV10": {"on_each_member's_sign": {"agree": 2, "disagree": 0}, "on_each_pair's_order": {"agree": 1, "disagree": 0}, "mean_difference": -0.14, "mean_absolute_difference_as_percent_of_the_mean_size": 29.2, "mean_absolute_difference_in_changes_between_members_as_percent_of_their_mean_size": 0.0}, "LDA against r²SCAN+rVV10": {"on_each_member's_sign": {"agree": 2, "disagree": 0}, "on_each_pair's_order": {"agree": 1, "disagree": 0}, "mean_difference": -0.175, "mean_absolute_difference_as_percent_of_the_mean_size": 36.5, "mean_absolute_difference_in_changes_between_members_as_percent_of_their_mean_size": 30.0}, "RPBE against r²SCAN+rVV10": {"on_each_member's_sign": {"agree": 2, "disagree": 0}, "on_each_pair's_order": {"agree": 1, "disagree": 0}, "mean_difference": -0.1, "mean_absolute_difference_as_percent_of_the_mean_size": 20.8, "mean_absolute_difference_in_changes_between_members_as_percent_of_their_mean_size": 0.0}, "TASK against r²SCAN+rVV10": {"on_each_member's_sign": {"agree": 2, "disagree": 0}, "on_each_pair's_order": {"agree": 1, "disagree": 0}, "mean_absolute_difference_as_percent_of_the_mean_size": 31.2, "mean_absolute_difference_in_changes_between_members_as_percent_of_their_mean_size": 0.0}}}, {"quantity": "the upward polarisation in the film's middle, as a share of the bulk's at the same strain, after relaxing from the upward state", "methods_and_checks": ["Each is a shorted, periodic stack at 0 K, relaxed in r²SCAN+rVV10 in VASP from one domain, with interfaces that the learned potential PET-MAD proposed. The other methods are single points on that structure. The electrodes are strained onto the film, by amounts and in cells that can differ between members. An alloy is one ordered arrangement. A stack with an electrode of pure Fe, Co or Ni has collinear spin, and any other has no spin, even if it's magnetic. The barriers' changes on switching also miss our mark. Eight are a mean of 0.7 eV (130%) from measured ones, which is worse than guessing no change. SrRuO₃'s screening length on BaTiO₃ is 2.1 and 3.4 times two measured ones. An electrode twice as thick moved two stacks' changes by 0.05 eV (14 and 10%). Faces of nearly the same energy can have very different barriers, and the search can miss a lower one. Between HfO₂, Hf₀.₅Zr₀.₅O₂ and ZrO₂ on one electrode, beyond the usual shift between those films, 30% of the barriers differed by over 0.25 eV (14% of their mean), and the worst by 2.5 eV, which can reverse the change on switching. So such a difference may come from the face that was found, and not from the film or electrode."], "members": [{"member": "ending in BaO", "note": "It has doubts on a band edge that may pin a lower method.", "r²SCAN+rVV10": 1.07}, {"member": "ending in TiO₂", "note": "It has doubts on the k-mesh. ", "r²SCAN+rVV10": 0.87}]}, {"quantity": "the top electrode's electron barrier with the polarisation pointing away from it, less that with it pointing towards it, in eV", "methods_and_checks": ["Each is a shorted, periodic stack at 0 K, relaxed in r²SCAN+rVV10 in VASP from one domain, with interfaces that the learned potential PET-MAD proposed. The other methods are single points on that structure. The electrodes are strained onto the film, by amounts and in cells that can differ between members. An alloy is one ordered arrangement. A stack with an electrode of pure Fe, Co or Ni has collinear spin, and any other has no spin, even if it's magnetic. A barrier is the distance from the Fermi level to the film's band edge, extrapolated to its outermost cations along the straight line of the electrostatic potential at its middle's atoms, whose slope is the field. In a polar (001) fluorite that line is fitted with a tail from each face, which falls to 31% a plane, so its field is the one that the middle would have without the faces' distortions. A cubic electrode on a perovskite starts from one registry in both polarities, and otherwise each polarity has its own lowest interfaces. A change in their bonding can outweigh the imperfect screening, and reverse the sign. The barriers' changes on switching also miss our mark. Eight are a mean of 0.7 eV (130%) from measured ones, which is worse than guessing no change. SrRuO₃'s screening length on BaTiO₃ is 2.1 and 3.4 times two measured ones. An electrode twice as thick moved two stacks' changes by 0.05 eV (14 and 10%). Faces of nearly the same energy can have very different barriers, and the search can miss a lower one. Between HfO₂, Hf₀.₅Zr₀.₅O₂ and ZrO₂ on one electrode, beyond the usual shift between those films, 30% of the barriers differed by over 0.25 eV (14% of their mean), and the worst by 2.5 eV, which can reverse the change on switching. So such a difference may come from the face that was found, and not from the film or electrode."]}, {"quantity": "the top electrode's effective screening length, in Å", "methods_and_checks": ["Each is a shorted, periodic stack at 0 K, relaxed in r²SCAN+rVV10 in VASP from one domain, with interfaces that the learned potential PET-MAD proposed. The other methods are single points on that structure. The electrodes are strained onto the film, by amounts and in cells that can differ between members. An alloy is one ordered arrangement. A stack with an electrode of pure Fe, Co or Ni has collinear spin, and any other has no spin, even if it's magnetic. A barrier is the distance from the Fermi level to the film's band edge, extrapolated to its outermost cations along the straight line of the electrostatic potential at its middle's atoms, whose slope is the field. In a polar (001) fluorite that line is fitted with a tail from each face, which falls to 31% a plane, so its field is the one that the middle would have without the faces' distortions. The effective screening length is ε₀ times the barrier's change on switching, over the displacement field's. A cubic electrode on a perovskite starts from one registry in both polarities, and otherwise each polarity has its own lowest interfaces. A change in their bonding can outweigh the imperfect screening, and reverse the sign. The barriers' changes on switching also miss our mark. Eight are a mean of 0.7 eV (130%) from measured ones, which is worse than guessing no change. SrRuO₃'s screening length on BaTiO₃ is 2.1 and 3.4 times two measured ones. An electrode twice as thick moved two stacks' changes by 0.05 eV (14 and 10%). Faces of nearly the same energy can have very different barriers, and the search can miss a lower one. Between HfO₂, Hf₀.₅Zr₀.₅O₂ and ZrO₂ on one electrode, beyond the usual shift between those films, 30% of the barriers differed by over 0.25 eV (14% of their mean), and the worst by 2.5 eV, which can reverse the change on switching. So such a difference may come from the face that was found, and not from the film or electrode."]}, {"quantity": "the field along the polarisation, in MV/cm", "methods_and_checks": ["Each is a shorted, periodic stack at 0 K, relaxed in r²SCAN+rVV10 in VASP from one domain, with interfaces that the learned potential PET-MAD proposed. The other methods are single points on that structure. The electrodes are strained onto the film, by amounts and in cells that can differ between members. An alloy is one ordered arrangement. A stack with an electrode of pure Fe, Co or Ni has collinear spin, and any other has no spin, even if it's magnetic. A barrier is the distance from the Fermi level to the film's band edge, extrapolated to its outermost cations along the straight line of the electrostatic potential at its middle's atoms, whose slope is the field. In a polar (001) fluorite that line is fitted with a tail from each face, which falls to 31% a plane, so its field is the one that the middle would have without the faces' distortions. A cubic electrode on a perovskite starts from one registry in both polarities, and otherwise each polarity has its own lowest interfaces. A change in their bonding can outweigh the imperfect screening, and reverse the sign. The barriers' changes on switching also miss our mark. Eight are a mean of 0.7 eV (130%) from measured ones, which is worse than guessing no change. SrRuO₃'s screening length on BaTiO₃ is 2.1 and 3.4 times two measured ones. An electrode twice as thick moved two stacks' changes by 0.05 eV (14 and 10%). Faces of nearly the same energy can have very different barriers, and the search can miss a lower one. Between HfO₂, Hf₀.₅Zr₀.₅O₂ and ZrO₂ on one electrode, beyond the usual shift between those films, 30% of the barriers differed by over 0.25 eV (14% of their mean), and the worst by 2.5 eV, which can reverse the change on switching. So such a difference may come from the face that was found, and not from the film or electrode."]}]}